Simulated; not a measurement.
{"series": "Hf in the voids of amorphous compounds that are half Ta", "what_changes": "the other half", "about": "These values are gathered from the members' own records, and the series may have further members that aren't given here. A pair of members is compared in the methods that have both. The methods disagree on it if two put it in opposite orders, each by more than any stated margin, and it's otherwise too close to tell if one is within that margin. Signs are counted likewise. A percentage is null where the mean size is within the margin. Agreement between methods doesn't show that they're right.", "quantities": [{"quantity": "the mean solution energy of an extra atom that was put into a void, against its element, in eV", "methods_and_checks": ["Plane-wave PAW DFT, on paths that a learned potential proposed, in cells of 100 to 120 atoms that learned potentials quenched. The other methods are single points on them, and PBEsol's and RPBE's are scaled to their own volumes. This missed its check. It rests on three loose measurements of Cu's activation energy, with a mark of 25% on average. The last probably includes the energy of solution, and our mean top over the element is 58% under it. We found no value that we could use for amorphous Ta–N, Ta–Si–N, Ti–Si–N, W–N or a carbide. In 32 scored cases in metallic glasses the same barrier was on average 53% off, and too low in all. So these single hops' barriers and rates shouldn't be taken for those of long-range diffusion. No solution energy was checked. Sites differ, so in nitrides and carbides a case's mean solution energy has a standard error of about 0.24 eV (34% of its typical size), and its mean barrier one of 0.23 eV (18%). In other hosts those are 0.16 eV (26%) and 0.18 eV (16%)."], "members": [{"member": "amorphous TaC", "note": "In 1 of 6 places it took a host atom's site. Its record has doubts on 2 of 6 places.", "r²SCAN": -1.89, "PBEsol": -2.35, "RPBE": -1.73}, {"member": "amorphous Ta₅₀C₂₅N₂₅", "note": "In 1 of 6 places it took a host atom's site. Its record has doubts on 1 of 6 places.", "r²SCAN": -1.02, "PBEsol": -1.42, "RPBE": -0.87}, {"member": "amorphous TaN", "note": "In 1 of 6 places it took a host atom's site. Its record has doubts on 1 of 6 places.", "r²SCAN": -0.9, "PBEsol": -1.39, "RPBE": -0.58}, {"member": "amorphous Ta₅₀N₃₂O₁₈", "note": "Its record has doubts on 1 of 6 places.", "r²SCAN": -1.38, "RPBE": -0.8}]}, {"quantity": "the mean barrier of the lowest single hop that was found from where it came to rest, in eV", "methods_and_checks": ["Plane-wave PAW DFT, on paths that a learned potential proposed, in cells of 100 to 120 atoms that learned potentials quenched. The other methods are single points on them, and PBEsol's and RPBE's are scaled to their own volumes. This missed its check. It rests on three loose measurements of Cu's activation energy, with a mark of 25% on average. The last probably includes the energy of solution, and our mean top over the element is 58% under it. We found no value that we could use for amorphous Ta–N, Ta–Si–N, Ti–Si–N, W–N or a carbide. In 32 scored cases in metallic glasses the same barrier was on average 53% off, and too low in all. So these single hops' barriers and rates shouldn't be taken for those of long-range diffusion. No solution energy was checked. Sites differ, so in nitrides and carbides a case's mean solution energy has a standard error of about 0.24 eV (34% of its typical size), and its mean barrier one of 0.23 eV (18%). In other hosts those are 0.16 eV (26%) and 0.18 eV (16%)."], "members": [{"member": "amorphous TaC", "note": "In 1 of 6 places it took a host atom's site. Its record has doubts on 2 of 6 places.", "r²SCAN": 1.95, "PBEsol": 1.93, "RPBE": 1.81}, {"member": "amorphous Ta₅₀C₂₅N₂₅", "note": "In 1 of 6 places it took a host atom's site. Its record has doubts on 1 of 6 places.", "r²SCAN": 2.59, "PBEsol": 2.5, "RPBE": 2.32}, {"member": "amorphous TaN", "note": "In 1 of 6 places it took a host atom's site. Its record has doubts on 1 of 6 places.", "r²SCAN": 2.27, "PBEsol": 2.26, "RPBE": 1.98}, {"member": "amorphous Ta₅₀N₃₂O₁₈", "note": "Its record has doubts on 1 of 6 places.", "r²SCAN": 0.96, "PBEsol": 0.95, "RPBE": 0.94}], "agreement": {"margin": 0.05, "all methods": {"on_each_member's_sign": {"agree": 4, "disagree": 0}, "on_each_pair's_order": {"agree": 6, "disagree": 0}}, "PBEsol against r²SCAN": {"on_each_member's_sign": {"agree": 4, "disagree": 0}, "on_each_pair's_order": {"agree": 6, "disagree": 0}, "mean_difference": -0.0325, "mean_absolute_difference_as_percent_of_the_mean_size": 1.7, "mean_absolute_difference_in_changes_between_members_as_percent_of_their_mean_size": 4.8}, "RPBE against r²SCAN": {"on_each_member's_sign": {"agree": 4, "disagree": 0}, "on_each_pair's_order": {"agree": 6, "disagree": 0}, "mean_difference": -0.18, "mean_absolute_difference_as_percent_of_the_mean_size": 9.3, "mean_absolute_difference_in_changes_between_members_as_percent_of_their_mean_size": 18.0}}}, {"quantity": "the mean energy at that hop's top, against the guest's element, in eV", "methods_and_checks": ["Plane-wave PAW DFT, on paths that a learned potential proposed, in cells of 100 to 120 atoms that learned potentials quenched. The other methods are single points on them, and PBEsol's and RPBE's are scaled to their own volumes. This missed its check. It rests on three loose measurements of Cu's activation energy, with a mark of 25% on average. The last probably includes the energy of solution, and our mean top over the element is 58% under it. We found no value that we could use for amorphous Ta–N, Ta–Si–N, Ti–Si–N, W–N or a carbide. In 32 scored cases in metallic glasses the same barrier was on average 53% off, and too low in all. So these single hops' barriers and rates shouldn't be taken for those of long-range diffusion. No solution energy was checked. Sites differ, so in nitrides and carbides a case's mean solution energy has a standard error of about 0.24 eV (34% of its typical size), and its mean barrier one of 0.23 eV (18%). In other hosts those are 0.16 eV (26%) and 0.18 eV (16%)."], "members": [{"member": "amorphous TaC", "note": "In 1 of 6 places it took a host atom's site. Its record has doubts on 2 of 6 places.", "r²SCAN": 0.06, "PBEsol": -0.42, "RPBE": 0.08}, {"member": "amorphous Ta₅₀C₂₅N₂₅", "note": "In 1 of 6 places it took a host atom's site. Its record has doubts on 1 of 6 places.", "PBEsol": 1.07, "RPBE": 1.45}, {"member": "amorphous TaN", "note": "In 1 of 6 places it took a host atom's site. Its record has doubts on 1 of 6 places.", "r²SCAN": 1.37, "PBEsol": 0.87, "RPBE": 1.4}, {"member": "amorphous Ta₅₀N₃₂O₁₈", "note": "Its record has doubts on 1 of 6 places.", "r²SCAN": -0.41, "PBEsol": -0.62, "RPBE": 0.14}]}]}